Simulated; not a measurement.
{"formula": "NbCoRhIn", "space_group": "F-43m", "property": "orbital make-up of the electronic states", "method": {"name": "r²SCAN, with Löwdin's projections of the states", "program": "our DFT code", "known_error": "In our tests on 61 crystals, our DFT code and VASP agreed within 0.05 eV on a centre and 1 point on a share nine times in ten, but another choice of orbitals often changes a share by 10 to 60% of itself, and typically moves a centre by 0.1 eV, or by 0.3 for an early metal's d and 0.7 for a metal's p."}, "notes": ["Our DFT code projects the states on free atoms' orbitals, made orthogonal by Löwdin's method, and our own script averages over energy, so counts and shares are approximate.", "A shell's centre is the mean energy of the middle 80% of its filled states, over all its element's atoms, and its marks are the means around their 10% and 90% points. Its count includes its share of the bonds, so a formally empty shell has one too.", "Energies are from the Fermi level, and states are counted down to −12 eV, or −17 for Nb 4d, In 5s and In 5p. A shell may have gaps between its marks, so its centre is a mean and needn't be a level. Weight in a distant band can pull a mark far out, and the centre too.", "Densities of states are of both spins, and are converged to about 5%, except beside narrow peaks and in dips. Those at the Fermi level are averaged over about 0.1 eV, so beside a steep edge they take in its tail.", "The rest of the states lies in shells that aren't named, such as most elements' outer s, or in no orbital, as between the atoms. Most metals' empty p shells aren't projected on, so their neighbours' counts and shares take in part of that weight.", "These states are calculated without spin–orbit coupling, which would split In 5p.", "The remaining notes are on the crystal's structure and ground state.", "r²SCAN can give a metal moments that are too large, or that the real one lacks, and can choose the wrong order."], "values": {"filled_shells": {"Nb 4d": {"electrons_per_atom": 4.2, "centre_eV": -2.77, "lower_mark_eV": -5.4, "upper_mark_eV": -0.6}, "Co 3d": {"electrons_per_atom": 7.8, "centre_eV": -2.35, "lower_mark_eV": -4.0, "upper_mark_eV": -0.9}, "Rh 4d": {"electrons_per_atom": 8.3, "centre_eV": -3.09, "lower_mark_eV": -4.7, "upper_mark_eV": -1.4}, "In 5s": {"electrons_per_atom": 1.1, "centre_eV": -7.01, "lower_mark_eV": -8.4, "upper_mark_eV": -2.8}, "In 5p": {"electrons_per_atom": 2.5, "centre_eV": -3.46, "lower_mark_eV": -5.7, "upper_mark_eV": -0.9}}, "states_at_the_fermi_level_per_eV_per_atom": 0.14, "mean_states_per_eV_per_atom_in_ranges_from_the_fermi_level": {"−1.5 to 0 eV": 0.82, "−0.3 to 0 eV": 0.34, "0 to 0.3 eV": 0.079, "0 to 1.5 eV": 0.77}, "shares_at_the_fermi_level_percent": {"Nb 4d": 52, "Co 3d": 18, "Rh 4d": 16, "In 5p": 8, "the rest": 5}, "states_at_the_fermi_level_per_eV_per_atom_of_its_element": {"Nb 4d": 0.29, "Co 3d": 0.099, "Rh 4d": 0.09, "In 5s": 0.001, "In 5p": 0.045}}, "structure": {"cell": {"a": 6.295}, "sites": [["Nb", "4a", 0, 0, 0], ["Co", "4c", 0.25, 0.25, 0.25], ["Rh", "4d", 0.75, 0.75, 0.75], ["In", "4b", 0.5, 0.5, 0.5]], "relaxed_in": "r²SCAN", "starting_structure": "a calculated one from the Open Quantum Materials Database"}, "ground_state": {"method": "r²SCAN", "program": "our DFT code", "energy_above_hull_meV_per_atom": 0, "magnetic_order": "ferromagnetic"}, "notes_on_the_results": {"notes": ["Within 1.5 eV of the Fermi level the density of states, per eV and atom and averaged over about 0.1 eV, is highest (1.94) at +1.20 eV. It stays above half of that from +0.93 to +1.48 eV. Within 1.5 eV of the Fermi level it is lowest (0.074) at +0.15 eV."]}, "run_times": {"this_property": ["Our DFT code, r²SCAN single point with density of states (4 atoms, 10×10×10 k-mesh, 18×18×18 k-mesh for the density of states, spin-polarised): 39 s on 4 vCPUs (AMD EPYC)."]}}